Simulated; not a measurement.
{"formula": "BaCr2O7", "space_group": "C2/c", "property": "band gap", "method": {"name": "HSE06, without phonons or spin–orbit coupling, but for the values that name the coupling", "program": "dft", "known_error": "We have no test on chromates, and in our tests on 35 oxides of other early transition metals with wide gaps, HSE06 lay 1.0 eV above the measured edge of absorption on average."}, "notes": ["The chromate ion also absorbs light below this gap, by an excitation within the ion, so the gap is no edge of absorption.", "HSE06's band edges were sought on its k-mesh, at points where the ground state's bands lie at or near their edges, and where its own levels pointed to a narrower gap. So a place that symmetry doesn't fix is usually taken from those bands, and is only rough.", "Coordinates of k are in the reciprocal axes of the conventional cell."], "structure": {"cell": {"a": 16.26, "b": 16.597, "c": 9.522, "beta": 92.77}, "sites": [["Ba", "4e", 0, 0.0378, 0.25], ["Ba", "4e", 0, 0.4572, 0.25], ["Ba", "8f", 0.2055, 0.2557, 0.2148], ["Cr", "8f", 0.0635, 0.1908, 0.9395], ["Cr", "8f", 0.082, 0.3264, 0.5402], ["Cr", "8f", 0.1712, 0.0796, 0.5009], ["Cr", "8f", 0.1935, 0.4416, 0.9935], ["O", "8f", 0.0257, 0.2465, 0.6073], ["O", "8f", 0.0414, 0.4119, 0.5783], ["O", "8f", 0.0607, 0.1692, 0.1049], ["O", "8f", 0.0653, 0.1107, 0.8476], ["O", "8f", 0.0806, 0.3199, 0.37], ["O", "8f", 0.0961, 0.0227, 0.545], ["O", "8f", 0.1366, 0.1375, 0.3748], ["O", "8f", 0.1372, 0.4021, 0.1121], ["O", "8f", 0.1382, 0.4768, 0.8647], ["O", "8f", 0.1447, 0.245, 0.9197], ["O", "8f", 0.1742, 0.3179, 0.6052], ["O", "8f", 0.2087, 0.1291, 0.633], ["O", "8f", 0.2439, 0.1249, 0.0603], ["O", "8f", 0.2473, 0.0195, 0.4298]], "relaxed_in": "r²SCAN", "starting_structure": "a measured one from the Crystallography Open Database"}, "values": {"band_gap_eV": 4.07, "gap_type": "indirect, but nearly direct", "valence_top_at": "zone-boundary point k = (0, 1, 0)", "conduction_bottom_at": "near k = (0.65, 0, 0.42)", "least_direct_gap_eV": 4.08, "least_direct_gap_at": "near k = (0.83, 0, 0.29)", "band_gap_with_spin_orbit_eV": 4.07}, "ground_state": {"method": "r²SCAN", "program": "dft", "energy_above_hull_meV_per_atom": 0, "band_gap_eV": 2.93, "magnetic_order": "none"}, "notes_on_the_results": {"notes": ["Spin–orbit coupling doesn't change the gap in r²SCAN on this structure, and so is taken not to change HSE06's."]}, "run_times": {"this_property": ["HSE06 single point with band energies (80 atoms, 4 k-points, bands at 6 k-points): 99 s on 32 vCPUs (AMD EPYC).", "r²SCAN+SOC single point with band energies (80 atoms, 8 k-points, with a search for the band edges over many further k-points): 3.0 min on 16 vCPUs (AMD EPYC).", "Together these used 1.7 vCPU-hours.", "Of these, the runs added for a study of the band edges with spin–orbit coupling (methods run: r²SCAN+SOC) used 48 vCPU-minutes.", "A calculation may also rest on runs that weren't added for it."]}}